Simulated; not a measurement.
{"formula": "MnGaAlSe4", "space_group": "I-4", "property": "electronic permittivity and Born charges", "method": {"name": "HSE06 perturbation theory, with the ions held, on the structure from r²SCAN+rVV10, in its magnetic order and averaged over that order's domains", "program": "dft", "known_error": "In our tests of HSE06 on 15 magnetic insulators, beside four in which it gave no value or didn't finish, the electronic permittivity was typically 6% from the measured one, and no crystal's mean error was much over 10%, except in two compounds of Eu, whose values were 20 and 51% too high."}, "notes": ["The indices and the reflectance, at normal incidence, hold well below the gap and above the vibrations, and the polarisability is by Clausius and Mossotti's relation. A single permittivity is a mean over directions, and the single index and the reflectance follow from the mean electronic permittivity. The principal indices are listed lowest first, and the birefringence is their spread.", "Tensors have x along a and y in the plane of a and b, and a Born tensor is that of the atom at its site's listed position, with a row for each direction of the field.", "The structure's stability wasn't tested in HSE06.", "The remaining notes are on the crystal's structure and ground state.", "Without a U, the gap in r²SCAN+rVV10 of a compound with moments on an open d shell can be several times too narrow.", "r²SCAN+rVV10 can choose the wrong magnetic order, or give one to a crystal that really has none."], "structure": {"cell": {"a": 5.662, "c": 10.784}, "sites": [["Mn", "2a", 0, 0, 0], ["Ga", "2c", 0, 0.5, 0.25], ["Al", "2b", 0, 0, 0.5], ["Se", "8g", 0.2323, 0.2468, 0.6332]], "relaxed_in": "r²SCAN+rVV10", "starting_structure": "a calculated one from the Open Quantum Materials Database"}, "values": {"electronic_permittivity": 5.75, "refractive_index": 2.4, "principal_refractive_indices": [2.389, 2.389, 2.417], "birefringence": 0.027, "reflectance_below_the_gap": 0.169, "electronic_polarisability_Å3_per_formula_unit": 25.3, "electronic_permittivity_tensor": [[5.71, 0, 0], [0, 5.71, 0], [0, 0, 5.84]], "born_charges_e": [{"site": "Mn", "mean": 1.91, "tensor": [[2.02, -0.35, 0], [0.35, 2.02, 0], [0, 0, 1.7]]}, {"site": "Ga", "mean": 2.61, "tensor": [[2.44, -0.15, 0], [0.15, 2.44, 0], [0, 0, 2.96]]}, {"site": "Al", "mean": 2.53, "tensor": [[2.53, 0.63, 0], [-0.63, 2.53, 0], [0, 0, 2.52]]}, {"site": "Se", "mean": -1.76, "tensor": [[-1.86, -0.39, -0.51], [-0.32, -1.64, 0.38], [-0.45, 0.27, -1.8]]}]}, "ground_state": {"method": "r²SCAN+rVV10", "program": "dft", "energy_above_hull_meV_per_atom": 1, "magnetic_order": "antiferromagnetic"}, "run_times": {"this_property": ["HSE06 single point (14 atoms, 18 k-points, spin-polarised): 84 s on 16 vCPUs (Intel Xeon).", "HSE06 DFPT permittivity and Born charges with their ground state (14 atoms, 18 k-points, further k-points of its own for the field's response, spin-polarised): 22 min on 32 vCPUs (Intel Xeon).", "Together these used 12 vCPU-hours."]}}